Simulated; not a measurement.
{"formula": "CsBeAsO4", "space_group": "Pna2_1", "property": "large polarons", "method": {"name": "r²SCAN, by Fröhlich's model and Feynman's solution of it, from the band masses, the Born charges and the vibrations at Γ", "program": "dft", "known_error": "In our tests on six simple semiconductors and halides, the electrons' coupling lay within 20% of the value that follows from measurements in five (listed by Devreese, arXiv:cond-mat/0004497) and was half of it in CuCl (whose measured phonon we took from memory), and holes, edges of d or f bands and compounds of Pb, Bi or Po weren't tested."}, "notes": ["Spin–orbit coupling is left out. Where an edge is made of the levels of As, other than s levels, it can change that carrier's mass severalfold, and the other values change with the mass.", "Masses are in electron masses, at the polar phonons' energy from each band edge, and α is the Fröhlich coupling. The model leaves out short-range forces, which can trap a carrier whatever its α.", "The remaining notes are on the crystal's structure and ground state.", "The gap in r²SCAN is typically 20 to 30% too narrow, by our tests."], "caution": "Some of these results are doubtful; see the notes after them.", "values": {"electron_frohlich_coupling": 2.78, "electron_polaron_binding_meV": 141, "electron_polaron_mass_m_e": 0.86, "hole_frohlich_coupling": 8.07, "hole_polaron_binding_meV": null, "hole_polaron_mass_m_e": null, "mean_longitudinal_polar_phonon_meV": 49}, "structure": {"cell": {"a": 9.412, "b": 8.846, "c": 5.167}, "sites": [["Cs", "4a", 0.0061, 0.1826, 0], ["Be", "4a", 0.1706, 0.405, 0.4993], ["As", "4a", 0.1742, 0.5858, 0.9977], ["O", "4a", -0.0001, 0.6225, 0.9823], ["O", "4a", 0.2228, 0.4464, 0.7921], ["O", "4a", 0.2239, 0.538, 0.3003], ["O", "4a", 0.2416, 0.2445, 0.4081]], "relaxed_in": "r²SCAN", "starting_structure": "a measured one from the Crystallography Open Database"}, "ground_state": {"method": "r²SCAN", "program": "dft", "energy_above_hull_meV_per_atom": 0, "magnetic_order": "none"}, "notes_on_the_results": {"notes": ["ε∞ is 2.76 and ε₀ is 6.73, and 1/ε∞ − 1/ε₀, as a mean over directions, is 0.214. The longitudinal polar modes that screen most lie between 12 and 118 meV. One mean stands for them only roughly.", "Electrons, at Γ: the conductivity mass is 0.49, and α uses ⟨√m⟩² = 0.49. Summed over the polar modes, α is 2.78, and with a mean phonon of 49 meV the length √(ħ/2mω) is 12.6 Å. The polaron is bound by 141 meV, and its mass is 0.86.", "Holes, at Γ: the conductivity mass is 3.6, and α uses ⟨√m⟩² = 4.2. Summed over the polar modes, α is 8.07, and with a mean phonon of 49 meV the length √(ħ/2mω) is 4.3 Å. The polaron is bound by 482 meV, and its mass is 330. With the band's anisotropy, the coupling is taken to add to the polaron's mass as α = 9.63 would in a round band. By direction and band, the masses run from about 2.4 to 14 or more, so one mass stands for them only roughly. The polaron's binding and mass count as no value, since so strongly coupled a carrier may well trap itself and hop, which a large polaron's model doesn't describe.", "The lowest vibration at Γ, at 17 cm⁻¹, is too near zero to tell whether the crystal would distort."]}, "run_times": {"this_property": ["r²SCAN DFPT Γ-point phonons, permittivity and Born charges with their ground state (28 atoms, 24 k-points, further k-points of its own for the field's response): 2.2 min on 16 vCPUs (Intel Xeon).", "r²SCAN single point with band energies (28 atoms, 24 k-points, bands at 56 k-points): 21 s on 16 vCPUs (AMD EPYC).", "Together these used 41 vCPU-minutes."]}}